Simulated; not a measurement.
{"formula": "Na2TiV2Se6", "space_group": "P-1", "property": "effective masses", "method": {"name": "r²SCAN without spin–orbit coupling or phonons, as the bare bands' conductivity masses, averaged over each edge's carriers at 300 K", "program": "The DFT code and BoltzTraP2 26.3.1"}, "notes": ["A carrier's mass is the harmonic mean over directions.", "The distance to the next band is the least at one k-point, among the states within 0.1 eV of the edge.", "A density-of-states mass is that of one band with both spins which would hold as many carriers.", "The moments are held in their order, which a real crystal may have lost at 300 K. Another order, even of nearly the same energy, can halve or double a heavy mass.", "Coordinates of k are in the reciprocal axes of the conventional cell.", "The remaining notes are on the crystal's structure and ground state.", "r²SCAN can choose the wrong magnetic order, or give one to a crystal that really has none."], "caution": "Some of these results are doubtful; see the notes after them.", "values": {"electron_mass_mₑ": 3.6, "electron_masses_by_direction_mₑ": {"at 3° from c": 2.1, "at 19° from the normal to the bc plane": 3.7, "at 21° from [1−10]": 11}, "electron_density_of_states_mass_mₑ": 3.5, "effective_density_of_conduction_states_at_300_K_per_cm3": 1.6e+20, "conduction_bottom_at": "zone-boundary point k = (0, 0.5, 0)", "distance_to_the_next_conduction_band_of_its_spin_eV": 0.0, "distance_to_the_conduction_bottom_of_the_other_spin_eV": 0.47, "hole_mass_mₑ": 1.6, "hole_masses_by_direction_mₑ": {"at 9° from [10−1]": 0.95, "at 22° from the normal to the bc plane": 1.4, "at 3° from the normal to the ac plane": 13}, "hole_density_of_states_mass_mₑ": 2.0, "effective_density_of_valence_states_at_300_K_per_cm3": 7.2e+19, "valence_top_at": "near k = (0.3, 0.14, 0.13)", "distance_to_the_next_valence_band_of_its_spin_eV": 0.09, "distance_to_the_valence_top_of_the_other_spin_eV": 0.16}, "structure": {"cell": {"a": 6.332, "b": 7.389, "c": 10.904, "alpha": 105.26, "beta": 90.81, "gamma": 97.07}, "sites": [["Na", "2i", 0.0115, 0.4972, 0.3372], ["Na", "2i", 0.4867, 0.5015, 0.1616], ["Ti", "2i", 0.2531, 0.0002, 0.252], ["V", "2i", 0.2429, 0.0018, 0.9011], ["V", "2i", 0.2551, 0.9993, 0.5988], ["Se", "2i", 0.1138, 0.2196, 0.7889], ["Se", "2i", 0.1151, 0.2035, 0.1162], ["Se", "2i", 0.1179, 0.2015, 0.4546], ["Se", "2i", 0.3822, 0.8005, 0.0457], ["Se", "2i", 0.3838, 0.7947, 0.3836], ["Se", "2i", 0.3864, 0.7804, 0.7106]], "relaxed_in": "r²SCAN", "starting_structure": "a calculated one, made by putting other elements into a structure from the Materials Project or the Crystallography Open Database and relaxing it with the learned potential PET-OMat"}, "ground_state": {"method": "r²SCAN", "program": "dft", "energy_above_hull_meV_per_atom": 0, "magnetic_order": "ferromagnetic", "kind_of_order_is_decided_in_this_method": false}, "notes_on_the_results": {"notes": ["HSE06 puts the conduction bottom at Γ, so the electrons' masses may differ from these.", "HSE06 puts the valence top at Γ, so the holes' masses may differ from these.", "The gap of these bands, 0.14 eV, is well under HSE06's, 0.67, but HSE06 can overstate the gaps of such compounds, so either may be the nearer.", "The real crystal may be a metal, without these band edges.", "The remaining notes are on the crystal's structure and ground state.", "The crystal's relaxation began in space group C2/m with 11 atoms in the primitive cell, and didn't keep that symmetry.", "The magnetic order is undecided, since an order that lay near or below parallel spins in rougher runs has no final run on this structure.", "Calculated moments can open a gap as narrow as this crystal's in one that is really a metal, as r²SCAN's do in TaSe₂, though a real gap may also be wider."], "on_the_method": {"known_error": "We have no test on magnets or on bands as narrow as its electrons', whose masses depend strongly on the functional, and whose real carriers often hop as small polarons."}}, "run_times": {"this_property": ["r²SCAN single point with band energies, 6 runs (22 atoms, 90 k-points, spin-polarised): from 42 s (bands at 2 k-points) to 1.8 min (bands at 320 k-points) on 16 vCPUs, summing to 8.4 min.", "BoltzTraP2, band interpolation and Boltzmann transport (22 atoms, 13 bands, 562 irreducible k-points): 9 s on 4 vCPUs (AMD EPYC).", "Together these used 2.3 vCPU-hours."]}}